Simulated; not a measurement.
{"formula": "Ni4Pt3Zn", "space_group": "Pmma", "property": "plasma frequency and Fermi velocity", "method": {"name": "r²SCAN", "program": "The DFT code and BoltzTraP2 26.3.1", "known_error": "In our tests on 28 metals, its plasma frequencies missed the measured ones by 13% in the median and were mostly too high, most of all in the magnets Fe and FeSn, at 1.7 and 2.6 times the measured."}, "notes": ["BoltzTraP2 interpolated the bands from 3000 irreducible k-points. The sums over the Fermi surface are at 300 K, without spin–orbit coupling. The plasma frequency is Drude's, unscreened. All electrons are taken to have one mean free path λ, which isn't calculated. Correlations that make electrons heavier are left out.", "These are the figures of the magnetic order that is given, and can change much with that order.", "The remaining notes are on the crystal's structure and ground state.", "r²SCAN can give a metal moments that are too large, or that the real one lacks, and can choose the wrong order."], "values": {"plasma_frequency_eV": 4.35, "rms_fermi_velocity_1e5_m_per_s": 3.59, "resistivity_times_mean_free_path_1e-16_ohm_m2": 11.3, "lowest_plasma_frequency_eV": 4.06, "highest_plasma_frequency_eV": 4.51, "resistivity_times_mean_free_path_along_best_axis_1e-16_ohm_m2": 10.0, "resistivity_times_mean_free_path_along_worst_axis_1e-16_ohm_m2": 14.8, "spin_polarisation_of_current_percent": 42}, "structure": {"cell": {"a": 8.565, "b": 5.323, "c": 4.5}, "sites": [["Ni", "4g", 0, 0.2502, 0], ["Ni", "4k", 0.25, 0.2485, 0.3414], ["Pt", "2c", 0, 0, 0.5], ["Pt", "2e", 0.25, 0, 0.8586], ["Pt", "2f", 0.25, 0.5, 0.849], ["Zn", "2d", 0, 0.5, 0.5]], "relaxed_in": "r²SCAN", "starting_structure": "a calculated one from the Alexandria database"}, "ground_state": {"method": "r²SCAN", "program": "dft", "energy_above_hull_meV_per_atom": 54, "magnetic_order": "ferromagnetic"}, "notes_on_the_results": {"notes": ["The plasma frequency is 4.51 eV along a, 4.48 along b and 4.06 along c, with a root mean square of 4.35.", "The resistivity times λ is 10.0 × 10⁻¹⁶ Ω m² along a, 10.2 along b and 14.8 along c, with a harmonic mean of 11.3.", "The mean plasma frequency is 3.67 eV for the majority spin and 2.35 eV for the minority spin, which add in squares. In these sums the two spins have 0.20 and 0.52 states per eV and atom, with root-mean-square velocities of 5.77 and 2.27 × 10⁵ m/s. With one relaxation time, the current's spin polarisation is 42%, in favour of the majority spin."]}, "run_times": {"this_property": ["r²SCAN single point with band energies, 27 runs (16 atoms, 480 k-points, spin-polarised): from 69 s (bands at 80 k-points) to 2.8 min (bands at 297 k-points) on 16 vCPUs (Intel Xeon), summing to 48 min.", "BoltzTraP2, band interpolation and Boltzmann transport, 5 runs (16 atoms): from 12 s (26 bands, 180 irreducible k-points) to 73 s (28 bands, 3,000 irreducible k-points) on 4 vCPUs, summing to 2.2 min.", "Together these used 13 vCPU-hours."]}}